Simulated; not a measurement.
{"material": "amorphous Sc₀.₇Hf₀.₃O₁.₄₁N₀.₁₆ on GaN", "family": "amorphous insulators on GaN and silicon carbide", "design": {"channel": "GaN", "host": "Sc", "guest": "Hf", "share": 0.3, "nitrogen": 0.1}, "what": "one cell of amorphous Sc₀.₇Hf₀.₃O₁.₄₁N₀.₁₆", "formula": "Hf12Sc28N6O57", "method": "Quenched from the melt with the learned potential PET-MAD, which also gave the vibrations, and relaxed with its cell in r²SCAN (our DFT code). The gap with vibrations is from one snapshot, so its difference from the gap at rest is noisy. A gap is at Γ. It passes over one filled level for every 20 anions, and up to as many empty ones that are spread over fewer than ten atoms. The optical permittivity is from r²SCAN in VASP.", "check_against_measurements": {"summary": "Barriers for holes were compared with 18 photoemission values from three groups, mostly of simple oxides on GaN. A change of insulator within one group's values was 0.63 eV off, against 1.03 eV for predicting no change, but among the metal oxides alone it was hardly better than predicting no change. Barriers for electrons failed the same check (1.6 eV off, no better than no change), and oxynitrides, the interface's own dipole and the other properties are unchecked.", "properties": {"barrier for holes": {"bar": "missed, with an error in a change of 0.63 eV, where 0.5 was allowed and predicting no change gives 1.03", "least_change_taken_as_resolved": "0.65 eV"}}, "failed": {"barrier for electrons": "an error in a change of 1.63 eV, against a bar of 0.50 and 1.60 for predicting no change"}}, "known_limit": "Against 12 measured cases on GaN and SiC, ten of this method's conduction edges were within about 0.8 eV, as often high as low. MgO's was about 3 eV too low, and that of an oxide of Al and Ti 1.5 eV too high. So a change in the barrier for electrons between insulators was no better than predicting none.", "caveats": ["By our own rule, a cell is partly crystallised if its cations' strongest Bragg peak is over half a perfect crystal's. Glassy ones have 0.15 to 0.4 of it, and some lie between.", "The hybrid's gaps of these glasses can miss those of real films by about 2 eV either way. Silica's is 9.9 eV against a measured 8.9 (Afanas'ev and Stesmans, 2000), and MgO's barriers on GaN are 2.3 eV for holes and 0.1 for electrons, against a measured 1.2 and 2.8 (Supardan and colleagues, 2019)."], "quench_ps": 13.8, "partly_crystallised": false, "gap_ev": {"r2scan": 3.723, "hse06": 4.721, "dielectric_dependent_pbe0": 5.24, "dielectric_dependent_pbe0_with_vibrations": 4.828}, "cations": {"Hf": {"anions_around": 5.917, "median_bond_angstrom": 2.102}, "Sc": {"anions_around": 6.0, "median_bond_angstrom": 2.127}}, "largest_force_left_ev_angstrom": 0.022, "structure_from_learned_potential": {"lattice_angstrom": [[10.974, 0.0, 0.0], [0.0, 10.974, 0.0], [0.0, 0.0, 10.974]], "sites_fractional": [["O", 0.6851, 0.3016, 0.1542], ["O", 0.1393, 0.3873, 0.9282], ["Sc", 0.4475, 0.3051, 0.7488], ["O", 0.7113, 0.5039, 0.0354], ["Sc", 0.841, 0.426, 0.1899], ["Sc", 0.4428, 0.837, 0.3929], ["N", 0.5945, 0.1642, 0.4094], ["Sc", 0.8624, 0.6509, 0.3849], ["O", 0.5725, 0.1738, 0.6639], ["O", 0.4152, 0.305, 0.9482], ["Hf", 0.5427, 0.2553, 0.2595], ["O", 0.9583, 0.5387, 0.0939], ["Sc", 0.1237, 0.8011, 0.7614], ["O", 0.8459, 0.4998, 0.7431], ["O", 0.2599, 0.5855, 0.9451], ["Hf", 0.5885, 0.5933, 0.1743], ["Hf", 0.1468, 0.6821, 0.5035], ["Sc", 0.6301, 0.7632, 0.8639], ["O", 0.6187, 0.6468, 0.7174], ["Sc", 0.2209, 0.1018, 0.7359], ["O", 0.3392, 0.0589, 0.3985], ["Sc", 0.2496, 0.6951, 0.2582], ["Sc", 0.1165, 0.4512, 0.304], ["Hf", 0.5874, 0.9371, 0.0997], ["O", 0.5796, 0.7447, 0.053], ["O", 0.4337, 0.9363, 0.9941], ["O", 0.3272, 0.4502, 0.7349], ["O", 0.9626, 0.0765, 0.0167], ["N", 0.8482, 0.0727, 0.4647], ["N", 0.4969, 0.4518, 0.576], ["Sc", 0.9779, 0.1768, 0.3773], ["N", 0.4415, 0.6749, 0.2716], ["O", 0.6026, 0.3964, 0.8046], ["Hf", 0.3776, 0.13, 0.0137], ["N", 0.2565, 0.5272, 0.4346], ["O", 0.2397, 0.7815, 0.0969], ["O", 0.1935, 0.1495, 0.9179], ["O", 0.2557, 0.8111, 0.4089], ["O", 0.2478, 0.0595, 0.1289], ["O", 0.3231, 0.9722, 0.6371], ["Sc", 0.7066, 0.9735, 0.3613], ["Sc", 0.093, 0.6521, 0.0376], ["Hf", 0.4429, 0.5419, 0.4187], ["Hf", 0.6666, 0.4782, 0.648], ["O", 0.5369, 0.4414, 0.2943], ["O", 0.2091, 0.5409, 0.1688], ["O", 0.8055, 0.8297, 0.6471], ["Sc", 0.1872, 0.9774, 0.4869], ["O", 0.6771, 0.1903, 0.9426], ["Sc", 0.2431, 0.369, 0.5538], ["Sc", 0.4222, 0.6108, 0.6894], ["O", 0.8931, 0.324, 0.9974], ["O", 0.9403, 0.4457, 0.3708], ["O", 0.1493, 0.2923, 0.4094], ["O", 0.9735, 0.9004, 0.7964], ["O", 0.0934, 0.409, 0.6512], ["O", 0.0146, 0.8224, 0.0553], ["O", 0.765, 0.804, 0.3995], ["Sc", 0.885, 0.8782, 0.9475], ["Hf", 0.0616, 0.2455, 0.0144], ["O", 0.7525, 0.5776, 0.2589], ["O", 0.7521, 0.5958, 0.527], ["O", 0.3699, 0.2742, 0.19], ["Hf", 0.162, 0.5119, 0.7977], ["O", 0.4677, 0.5172, 0.0534], ["O", 0.0811, 0.8445, 0.579], ["Sc", 0.4021, 0.914, 0.8013], ["O", 0.4345, 0.7312, 0.8389], ["Hf", 0.7223, 0.1805, 0.5471], ["Sc", 0.3877, 0.7017, 0.0122], ["O", 0.9822, 0.6247, 0.563], ["Sc", 0.9222, 0.9775, 0.6264], ["O", 0.5239, 0.1134, 0.1265], ["O", 0.5684, 0.9307, 0.5009], ["O", 0.3245, 0.2207, 0.6291], ["O", 0.2209, 0.9163, 0.8589], ["Sc", 0.8637, 0.5173, 0.9353], ["O", 0.067, 0.6617, 0.3348], ["O", 0.7908, 0.0897, 0.7074], ["Sc", 0.5976, 0.3678, 0.9812], ["O", 0.7471, 0.0146, 0.1781], ["Sc", 0.6617, 0.7713, 0.5602], ["O", 0.8043, 0.7109, 0.8944], ["O", 0.4729, 0.6992, 0.5228], ["O", 0.7068, 0.9409, 0.9453], ["O", 0.0885, 0.0822, 0.6176], ["O", 0.1391, 0.3046, 0.1642], ["Sc", 0.9335, 0.449, 0.568], ["Sc", 0.4558, 0.0862, 0.5343], ["Sc", 0.1488, 0.9456, 0.0301], ["Hf", 0.643, 0.0708, 0.8077], ["O", 0.4344, 0.1022, 0.8328], ["Hf", 0.8034, 0.1606, 0.0818], ["O", 0.9012, 0.2356, 0.222], ["O", 0.233, 0.6645, 0.6758], ["O", 0.5785, 0.9046, 0.7519], ["O", 0.5563, 0.8982, 0.2675], ["Sc", 0.8819, 0.6834, 0.7219], ["Sc", 0.238, 0.1667, 0.2785], ["O", 0.0998, 0.0551, 0.3427], ["Sc", 0.2989, 0.4236, 0.0546], ["N", 0.0385, 0.6468, 0.8455], ["O", 0.7796, 0.3474, 0.5622]]}, "structure_after_r2scan": {"lattice_angstrom": [[10.972, 0.425, -0.054], [0.425, 10.795, 0.129], [-0.054, 0.129, 11.102]], "sites_fractional": [["O", 0.6729, 0.2962, 0.1437], ["O", 0.1319, 0.4111, 0.9374], ["Sc", 0.4536, 0.3023, 0.748], ["O", 0.7137, 0.4991, 0.0362], ["Sc", 0.8363, 0.4167, 0.1771], ["Sc", 0.4358, 0.8491, 0.3864], ["N", 0.579, 0.171, 0.3976], ["Sc", 0.8468, 0.6471, 0.3848], ["O", 0.566, 0.1659, 0.654], ["O", 0.4195, 0.3129, 0.9366], ["Hf", 0.5294, 0.2603, 0.2423], ["O", 0.9519, 0.5441, 0.0984], ["Sc", 0.1384, 0.8293, 0.7543], ["O", 0.8622, 0.4699, 0.7565], ["O", 0.2574, 0.6024, 0.9401], ["Hf", 0.5806, 0.592, 0.1686], ["Hf", 0.1434, 0.6825, 0.5081], ["Sc", 0.6264, 0.7557, 0.8646], ["O", 0.6276, 0.6452, 0.7091], ["Sc", 0.175, 0.1596, 0.7067], ["O", 0.3345, 0.0327, 0.3984], ["Sc", 0.2538, 0.6893, 0.2646], ["Sc", 0.1308, 0.4394, 0.3118], ["Hf", 0.5943, 0.9341, 0.0954], ["O", 0.5718, 0.7441, 0.05], ["O", 0.4312, 0.9412, 0.9929], ["O", 0.3288, 0.4591, 0.7298], ["O", 0.9818, 0.0885, 0.0338], ["N", 0.8299, 0.0642, 0.4611], ["N", 0.5116, 0.4508, 0.5783], ["Sc", 0.9616, 0.1827, 0.3948], ["N", 0.4396, 0.6819, 0.2719], ["O", 0.6134, 0.385, 0.7993], ["Hf", 0.3731, 0.1392, 0.0054], ["N", 0.2695, 0.5438, 0.4361], ["O", 0.22, 0.7892, 0.1143], ["O", 0.1968, 0.1653, 0.8889], ["O", 0.2426, 0.8095, 0.4089], ["O", 0.2241, 0.0857, 0.1032], ["O", 0.2646, 0.9774, 0.666], ["Sc", 0.6971, 0.9757, 0.3577], ["Sc", 0.0864, 0.6523, 0.0406], ["Hf", 0.4552, 0.5488, 0.422], ["Hf", 0.6806, 0.4705, 0.6545], ["O", 0.5269, 0.4402, 0.2908], ["O", 0.2051, 0.5401, 0.1718], ["O", 0.8145, 0.8283, 0.6739], ["Sc", 0.1742, 0.9785, 0.4846], ["O", 0.6921, 0.1755, 0.9435], ["Sc", 0.2639, 0.3817, 0.5553], ["Sc", 0.4255, 0.6194, 0.6881], ["O", 0.8976, 0.3211, 0.0127], ["O", 0.9887, 0.3806, 0.4145], ["O", 0.2391, 0.299, 0.3976], ["O", 0.999, 0.9474, 0.8001], ["O", 0.1194, 0.3502, 0.6733], ["O", 0.9933, 0.8238, 0.0456], ["O", 0.7512, 0.801, 0.4214], ["Sc", 0.8938, 0.8393, 0.9], ["Hf", 0.0768, 0.2479, 0.0201], ["O", 0.7427, 0.5612, 0.2687], ["O", 0.8101, 0.579, 0.5486], ["O", 0.3555, 0.2773, 0.1616], ["Hf", 0.1584, 0.5271, 0.7909], ["O", 0.4752, 0.5089, 0.0519], ["O", 0.0631, 0.8492, 0.5722], ["Sc", 0.393, 0.9347, 0.7986], ["O", 0.4393, 0.7379, 0.8307], ["Hf", 0.7096, 0.184, 0.5416], ["Sc", 0.362, 0.7478, 0.996], ["O", 0.0473, 0.5721, 0.622], ["Sc", 0.9162, 0.9803, 0.6234], ["O", 0.5193, 0.1112, 0.1182], ["O", 0.5565, 0.9425, 0.4977], ["O", 0.3322, 0.2194, 0.6275], ["O", 0.2382, 0.8751, 0.8954], ["Sc", 0.8684, 0.5087, 0.9391], ["O", 0.036, 0.642, 0.3661], ["O", 0.7852, 0.0952, 0.7011], ["Sc", 0.6019, 0.3655, 0.9764], ["O", 0.7481, 0.0045, 0.1753], ["Sc", 0.6516, 0.7981, 0.5832], ["O", 0.7985, 0.6821, 0.8804], ["O", 0.4814, 0.7095, 0.5213], ["O", 0.7094, 0.9188, 0.9341], ["O", 0.0535, 0.1123, 0.5772], ["O", 0.1087, 0.3022, 0.1857], ["Sc", 0.955, 0.414, 0.5893], ["Sc", 0.4507, 0.1061, 0.5148], ["Sc", 0.1252, 0.9459, 0.0298], ["Hf", 0.6474, 0.0642, 0.8078], ["O", 0.4557, 0.1083, 0.8366], ["Hf", 0.8134, 0.152, 0.0897], ["O", 0.8727, 0.2347, 0.2405], ["O", 0.2428, 0.683, 0.6756], ["O", 0.5739, 0.9028, 0.7412], ["O", 0.5568, 0.8964, 0.2619], ["Sc", 0.8883, 0.6549, 0.709], ["Sc", 0.2335, 0.164, 0.2718], ["O", 0.0969, 0.07, 0.3396], ["Sc", 0.3094, 0.4425, 0.0437], ["N", 0.0333, 0.6763, 0.8426], ["O", 0.7896, 0.3362, 0.5624]]}, "run_times": ["r²SCAN and HSE06 on the channel's crystal in our DFT code (4 atoms): 11 s on 16 vCPUs (Intel Xeon).", "melt, quench and vibrations of the glass with PET-MAD, 6 runs (103 atoms): 2,882 to 3,126 s each on 4 vCPUs (AMD EPYC).", "r²SCAN relaxation of the glass in our DFT code, 6 runs (103 atoms): 151 to 494 s each on 16 vCPUs (AMD EPYC, Intel Xeon).", "levels of the glass in our DFT code, once with HSE06 and twice with dielectric-dependent PBE0, 6 runs (103 atoms): 310 to 1,137 s each on 16 vCPUs (AMD EPYC, Intel Xeon).", "melt and quench of the insulator on the channel with PET-MAD, 10 runs (287 atoms): 1,203 to 3,699 s each on 16 vCPUs (AMD EPYC).", "r²SCAN relaxation of the stack in our DFT code, 10 runs (377 atoms): 446 to 960 s each on 16 vCPUs (AMD EPYC, Intel Xeon)."]}